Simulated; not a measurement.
{"formula": "LiNbO3", "space_group": "R3c", "property": "electric field gradients and quadrupole couplings", "method": {"name": "r²SCAN", "program": "dft", "known_error": "In our tests on 74 crystals, 83 quadrupole couplings of various elements lay typically 10% from the measured ones, and within 25% four times in five, though small ones can be far off."}, "notes": ["The gradients are for atoms at rest. Vzz is the tensor's principal value of largest size. A coupling is the size of eQVzz/h, for the isotope's tabulated quadrupole moment Q (Stone, IAEA, INDC(NDS)-0833, 2021).", "The remaining notes are on the crystal's structure and ground state.", "In a wide-gap oxide of Ti, V, Nb, Ta, Mo or W, the gap in r²SCAN is typically 0 to 15% below the measured edge of absorption, by our tests."], "caution": "Some of these results are doubtful; see the notes after them.", "structure": {"cell": {"a": 5.138, "c": 13.885}, "sites": [["Li", "6a", 0, 0, 0], ["Nb", "6a", 0, 0, 0.218], ["O", "18b", 0.0448, 0.3436, 0.281]], "relaxed_in": "r²SCAN", "starting_structure": "a calculated one from the Materials Project"}, "values": {"sites": {"Li": {"Vzz_1e21_V_per_m2": 0.057, "asymmetry": 0.0, "isotope": "7Li", "quadrupole_coupling_size_MHz": 0.055, "highest_NQR_line_MHz": 0.028}, "Nb": {"Vzz_1e21_V_per_m2": 3.25, "asymmetry": 0.0, "Vzz_axis": "along c", "isotope": "93Nb", "quadrupole_coupling_size_MHz": 25.2, "highest_NQR_line_MHz": 4.2}, "O": {"Vzz_1e21_V_per_m2": 2.04, "asymmetry": 0.91, "isotope": "17O", "quadrupole_coupling_size_MHz": 1.26, "highest_NQR_line_MHz": 0.339}}}, "measured": ["The measured quadrupole coupling of its Li atoms is 0.0552 MHz, for ⁷Li (quoted by Lynch, thesis, 2017).", "The measured quadrupole coupling of its Nb atoms is 22.02 MHz, for ⁹³Nb (quoted by Lynch, thesis, 2017)."], "ground_state": {"method": "r²SCAN", "program": "dft", "energy_above_hull_meV_per_atom": 0, "magnetic_order": "none"}, "notes_on_the_results": {"notes": ["By Löwdin's projections, Nb's d orbitals hold 3.04 electrons, and dxy + dx²−y² − (dxz + dyz)/2 − dz² is +0.03, with z along the axis of Vzz. These counts move charge from anions to cations, so they compare only between sites with like neighbours, and to about 0.03 electron. A positive imbalance makes Vzz more positive, but uneven p orbitals, which aren't counted, often outweigh it.", "Where the asymmetry is near 1, Vzz's sign and axis say little.", "The remaining notes are on the crystal's structure and ground state.", "The crystal's relaxation began in space group P1 with 60 atoms in the primitive cell, and ended within 0.03 Å of the higher symmetry of space group R3c."]}, "run_times": {"this_property": ["r²SCAN single point with electric field gradients (10 atoms, 432 k-points): 9 s on 4 vCPUs (AMD EPYC).", "r²SCAN single point (10 atoms, 432 k-points): 9 s on 4 vCPUs (AMD EPYC).", "Together these used 72 vCPU-seconds."]}}